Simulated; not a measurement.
{"formula": "VI2", "space_group": "R-3m", "property": "effective masses", "method": {"name": "r²SCAN+U+rVV10 without spin–orbit coupling or phonons, as the bare bands' conductivity masses, averaged over each edge's carriers at 300 K", "program": "The DFT code and BoltzTraP2 26.3.1"}, "notes": ["A carrier's mass is the harmonic mean over directions.", "The distance to the next band is the least at one k-point, among the states within 0.1 eV of the edge.", "The masses are averaged over magnetic domains.", "Spin–orbit coupling on its heavy atoms can change the masses markedly.", "The moments are held in their order, which a real crystal may have lost at 300 K. Another order, even of nearly the same energy, can halve or double a heavy mass.", "The magnetic cell is 4 times as large as the crystal's primitive cell. That folds the bands, so the next band can be the same one, brought from another wavevector.", "These masses can depend strongly on the U, and with the same U two codes differed by a quarter in one of our tests. Real carriers in such a crystal may hop as small polarons, which are left out.", "The remaining notes are on the crystal's structure and ground state.", "In our tests on five chlorides and bromides, the gap in r²SCAN with a U was up to 1.5 eV too narrow.", "r²SCAN+U+rVV10 can choose the wrong magnetic order, or give one to a crystal that really has none."], "caution": "Some of these results are doubtful; see the notes after them.", "values": {"electron_mass_mₑ": 2.9, "electron_masses_by_direction_mₑ": {"in the ab plane": 2.1, "along c": 15}, "electron_density_of_states_mass_mₑ": 8.0, "effective_density_of_conduction_states_at_300_K_per_cm3": 5.7e+20, "distance_to_the_next_conduction_band_of_its_spin_eV": 0.0, "hole_mass_mₑ": 4.9, "hole_masses_by_direction_mₑ": {"in the ab plane": 4.6, "along c": 5.7}, "hole_density_of_states_mass_mₑ": 4.5, "effective_density_of_valence_states_at_300_K_per_cm3": 2.4e+20, "distance_to_the_next_valence_band_of_its_spin_eV": 0.01}, "structure": {"cell": {"a": 4.083, "c": 40.653}, "sites": [["V", "3a", 0, 0, 0], ["V", "3b", 0, 0, 0.5], ["I", "6c", 0, 0, 0.1268], ["I", "6c", 0, 0, 0.2934]], "relaxed_in": "r²SCAN+U+rVV10 (U = 1 eV on V)", "starting_structure": "a calculated one from the Open Quantum Materials Database"}, "ground_state": {"method": "r²SCAN+U+rVV10", "program": "dft", "energy_above_hull_meV_per_atom": 0, "magnetic_order": "antiferromagnetic", "kind_of_order_is_decided_in_this_method": false}, "notes_on_the_results": {"notes": ["The remaining notes are on the crystal's structure and ground state.", "In its magnetic order, a distortion strains the crystal by up to 0.4% and shifts atoms by up to 0.02 Å, which is averaged out in the structure that is given."], "on_the_method": {"known_error": "We have no test on magnets or on bands as narrow as its holes', whose masses depend strongly on the functional and the U, and whose real carriers often hop as small polarons."}}, "run_times": {"this_property": ["r²SCAN+U+rVV10 single point with band energies, 8 runs (24 atoms, 128 k-points, spin-polarised): from 56 s (bands at 1 k-point) to 7.0 min (bands at 160 k-points) on 16 vCPUs, summing to 37 min.", "BoltzTraP2, band interpolation and Boltzmann transport (24 atoms, 40 bands, 430 irreducible k-points): 6 s on 4 vCPUs (AMD EPYC).", "Together these used 9.8 vCPU-hours."]}}